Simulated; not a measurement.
{"formula": "Ag4CuF5", "space_group": "I4/m", "property": "magnetic ground state among collinear orders", "method": {"name": "r²SCAN", "program": "dft", "known_error": "On oxides and halides that come out as metals without a U in our tests, it told rightly whether a magnet has a net moment or is an antiferromagnet in 25 of 44, and gave moments to 32 of 38 that have no magnetic order. Its competing phases and elements may have used one too. Put on one zero, their energies agreed within 0.13 meV per atom in nine of ten, but about one magnetic run in fifty ended in another state."}, "notes": ["The moments are spins alone, and a site's is that within a sphere whose radius is about 0.4 of its atom's shortest bond.", "A label such as F2 counts that element's sites, in the structure's order.", "Without a U, r²SCAN can turn an insulating oxide or halide with moments into a metal.", "r²SCAN can give a metal moments that are too large, or that the real one lacks, and can choose the wrong order."], "caution": "Some of these results are doubtful; see the notes after them.", "values": {"magnetic_order": "antiferromagnetic", "kind_of_order_is_decided_in_this_method": true, "net_moment_μB_per_formula_unit": 0.0, "site_moments_μB": {"Cu": [0.78, -0.78], "F2": [0.05, -0.05, 0.0]}, "list_of_orders_from_another_structure_or_filling": [{"order": "the ground state's order (spins opposed in all of the Cu–Cu pairs at 3.72 Å and half at 6.42 Å)", "energy_meV_per_magnetic_atom": -89}, {"order": "spins opposed in half of the Cu–Cu pairs at 3.72 Å and 1/4 at 6.42 Å", "energy_meV_per_magnetic_atom": -49}, {"order": "spins opposed in half of the Cu–Cu pairs at 3.72 Å and 3/4 at 6.42 Å", "energy_meV_per_magnetic_atom": -48}, {"order": "parallel spins", "energy_meV_per_magnetic_atom": 0}]}, "structure": {"cell": {"a": 8.691, "c": 3.724}, "sites": [["Ag", "8h", 0.1421, 0.405, 0], ["Cu", "2a", 0, 0, 0], ["F", "2b", 0, 0, 0.5], ["F", "8h", 0.1338, 0.8049, 0]], "relaxed_in": "r²SCAN", "starting_structure": "a calculated one from the Open Quantum Materials Database"}, "ground_state": {"method": "r²SCAN", "program": "dft", "energy_above_hull_meV_per_atom": 12}, "notes_on_the_results": {"notes": ["By their coarse meshes of k-points, the list's energies can be several meV off.", "The runs in the list of orders had another structure, spin state or filling of the orbitals than the ground state, so their energies don't measure the coupling of its spins.", "Spins are opposed in all of the Cu–Cu pairs at 3.72 Å. The spins form alternating (101) layers, 3.4 Å apart. The pairs that F bridges at over 140° are Cu–F–Cu at 3.72 Å (180°), all opposed.", "This is the lowest state found from 13 collinear starts. The list's distances and energies, per Cu, are from rougher runs with fewer k-points, on the structure to which parallel spins first relaxed. With the two compared states relaxed and with the full k-points, this state lies 49 meV per Cu below parallel spins. The list leaves out further states, from +1.1 up.", "Parallel spins gain 47 meV per Cu by a distortion that changes the crystal's symmetry, to which an opposed order led, and the comparison allows for that.", "In its magnetic order, a distortion strains the crystal by up to 2.8% and shifts atoms by up to 0.04 Å, which is averaged out in the structure that is given. Before that averaging, Cu has 6 F (2 at 1.86, 2 at 1.96 and 2 at 2.15 Å)."]}}